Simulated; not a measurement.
{"formula": "AlSb3Se6", "space_group": "P2_1/m", "property": "electric field gradients and quadrupole couplings", "method": {"name": "r²SCAN+rVV10", "program": "dft", "known_error": "In our tests on 74 crystals, 83 quadrupole couplings of various elements lay typically 10% from the measured ones, and within 25% four times in five, though small ones can be far off."}, "notes": ["The gradients are for atoms at rest. Vzz is the tensor's principal value of largest size. A coupling is the size of eQVzz/h, for the isotope's tabulated quadrupole moment Q (Stone, IAEA, INDC(NDS)-0833, 2021). A site's number counts its element's sites in the structure's order.", "Spin–orbit coupling is left out, which can move the gradients at and beside Sb. In our tests it moved some heavy elements' by next to nothing, and Bi's in Bi₂Se₃ by over half.", "The remaining notes are on the crystal's structure and ground state.", "Without spin–orbit coupling, a narrow gap in r²SCAN+rVV10 of a compound of Sb, Te, Hg or Tl can be too wide as well as too narrow."], "caution": "Some of these results are doubtful; see the notes after them.", "structure": {"cell": {"a": 12.036, "b": 3.821, "c": 12.79, "beta": 109.14}, "sites": [["Al", "2e", 0.2084, 0.25, 0.4335], ["Sb", "2e", 0.351, 0.25, 0.928], ["Sb", "2e", 0.5744, 0.25, 0.6607], ["Sb", "2e", 0.9431, 0.25, 0.1969], ["Se", "2e", 0.1139, 0.25, 0.9571], ["Se", "2e", 0.2602, 0.25, 0.2615], ["Se", "2e", 0.5645, 0.25, 0.8957], ["Se", "2e", 0.6317, 0.25, 0.471], ["Se", "2e", 0.7456, 0.25, 0.2433], ["Se", "2e", 0.9245, 0.25, 0.5844]], "relaxed_in": "r²SCAN+rVV10", "starting_structure": "a calculated one from the Alexandria database"}, "values": {"sites": {"Al": {"Vzz_1e21_V_per_m2": 2.38, "asymmetry": 0.57, "isotope": "27Al", "quadrupole_coupling_size_MHz": 8.45, "highest_NQR_line_MHz": 2.4}, "Sb1": {"Vzz_1e21_V_per_m2": 2.63, "asymmetry": 0.62, "Vzz_axis": "at 84° to its shortest bond (to Se)", "isotope": "121Sb", "quadrupole_coupling_size_MHz": 34.6, "highest_NQR_line_MHz": 9.73}, "Sb2": {"Vzz_1e21_V_per_m2": -9.43, "asymmetry": 0.17, "Vzz_axis": "at 59° to its shortest bond (to Se)", "isotope": "121Sb", "quadrupole_coupling_size_MHz": 124, "highest_NQR_line_MHz": 36.9}, "Sb3": {"Vzz_1e21_V_per_m2": -16.3, "asymmetry": 0.1, "Vzz_axis": "at 46° to its shortest bond (to Se)", "isotope": "121Sb", "quadrupole_coupling_size_MHz": 214, "highest_NQR_line_MHz": 64.0}, "Se1": {"Vzz_1e21_V_per_m2": -19.9, "asymmetry": 0.26}, "Se2": {"Vzz_1e21_V_per_m2": -17.2, "asymmetry": 0.06}, "Se3": {"Vzz_1e21_V_per_m2": -14.1, "asymmetry": 0.53}, "Se4": {"Vzz_1e21_V_per_m2": 8.48, "asymmetry": 0.06}, "Se5": {"Vzz_1e21_V_per_m2": 17.1, "asymmetry": 0.51}, "Se6": {"Vzz_1e21_V_per_m2": -14.7, "asymmetry": 0.93}}}, "ground_state": {"method": "r²SCAN+rVV10", "program": "dft", "energy_above_hull_meV_per_atom": 95, "magnetic_order": "none"}, "notes_on_the_results": {"notes": ["By Löwdin's projections, Sb1's p orbital along the axis of Vzz holds 0.79 electrons, and the two across it 0.81 each on average; Sb2's p orbital along the axis of Vzz holds 0.87 electrons, and the two across it 0.80 each on average; Sb3's p orbital along the axis of Vzz holds 0.96 electrons, and the two across it 0.79 each on average. These counts move charge from anions to cations, so they compare only between sites with like neighbours, and to about 0.03 electron. In our tests an imbalance of under 0.2 electron followed the gradient poorly.", "Where the asymmetry is near 1, Vzz's sign and axis say little."]}, "run_times": {"this_property": ["r²SCAN+rVV10 single point with electric field gradients (20 atoms, 72 k-points): 41 s on 16 vCPUs (Intel Xeon).", "r²SCAN+rVV10 single point (20 atoms, 72 k-points): 31 s on 16 vCPUs (Intel Xeon).", "Together these used 19 vCPU-minutes."]}}